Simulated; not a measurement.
{"formula": "BaPdAuBi2", "space_group": "P2_1/m", "property": "relaxed structure and formation energy", "method": {"name": "r²SCAN+rVV10", "program": "dft"}, "notes": ["A learned potential took the relaxation's first steps, and DFT finished it. No distortion of lower symmetry was looked for, except any that an order of spins or orbitals brings, so the crystal may be unstable against one.", "The values with spin–orbit coupling rest on a further run, with no atom moved. All the others leave it out. In our tests on four compounds of Pb, formation energies lay 0.12 eV per atom below measured enthalpies on average without the coupling, and 0.03 below with it.", "The hull is built from a list of measured and predicted phases of these elements, in the same method. Most of those were relaxed by a learned potential and then loosely by DFT, which in a few left the potential's cell as it was.", "In our tests the cohesive energies of 22 transition metals missed by 0.4 eV per atom on average, and a compound carries its elements' errors in proportion.", "Without spin–orbit coupling, which lowers free atoms of Tl, Pb, Bi and Po, the cohesive energy is too high.", "The states at the Fermi level are averaged over about 0.1 eV.", "A label such as Bi1 counts that element's sites, in the structure's order.", "The formation energy is relative to bcc Ba, fcc Pd (ferromagnetic in r²SCAN+rVV10, unlike the real metal; the moments lower that metal by about 10 meV per Pd atom), fcc Au and rhombohedral Bi.", "Our list of phases has no other structure of this formula, so none was compared."], "structure": {"cell": {"a": 4.949, "b": 4.832, "c": 11.431, "beta": 91.31}, "sites": [["Ba", "2e", 0.2332, 0.25, 0.2371], ["Pd", "2e", 0.8166, 0.25, 0.0025], ["Au", "2e", 0.2538, 0.25, 0.6458], ["Bi", "2e", 0.2989, 0.25, 0.8901], ["Bi", "2e", 0.7487, 0.25, 0.5019]], "relaxed_in": "r²SCAN+rVV10", "before_relaxation": {"source": "a calculated one, made by putting other elements into a structure from the Materials Project or the Crystallography Open Database and relaxing it with the learned potential PET-OMat", "space_group": "P2_1/m", "cell": {"a": 5.076, "b": 4.865, "c": 11.638, "beta": 91.8}, "sites": [["Ba", "2e", 0.2319, 0.25, 0.2358], ["Pd", "2e", 0.8302, 0.25, 0.0024], ["Au", "2e", 0.2513, 0.25, 0.6508], ["Bi", "2e", 0.312, 0.25, 0.896], ["Bi", "2e", 0.7471, 0.25, 0.5025]]}}, "values": {"formation_energy_eV_per_atom": -0.635, "energy_above_hull_meV_per_atom": 39, "cohesive_energy_eV_per_atom": 3.75, "band_gap_eV": 0.0, "states_at_fermi_level_per_eV_per_atom": 0.41, "unenhanced_sommerfeld_coefficient_mJ_per_K2_per_mol_of_atoms": 0.98, "density_g_per_cm3": 10.44, "volume_Å3_per_atom": 27.32, "magnetic_order": "none", "formation_energy_with_spin_orbit_eV_per_atom": -0.603, "band_gap_with_spin_orbit_eV": 0.0, "states_at_fermi_level_with_spin_orbit_per_eV_per_atom": 0.47, "dimensions_of_bonding": 3, "is_polar": false, "nearest_neighbours_Å": {"Pd–Bi": 2.74, "Au–Bi": 2.8, "Ba–Pd": 3.34}, "neighbours": {"Ba": "4 Pd (1 at 3.34, 2 at 3.66 and 1 at 3.99 Å), 9 Bi at 3.67 to 3.99 Å and 4 Au (2 at 3.69 and 2 at 3.73 Å)", "Pd": "4 Bi (1 at 2.74, 2 at 2.78 and 1 at 2.84 Å), 2 Pd at 3.02 Å and 4 Ba (1 at 3.34, 2 at 3.66 and 1 at 3.99 Å) [2 more Pd at 3.96 Å]", "Au": "5 Bi at 2.80 to 2.98 Å and 4 Ba (2 at 3.69 and 2 at 3.73 Å)", "Bi1": "4 Pd (1 at 2.74, 2 at 2.78 and 1 at 2.84 Å), 1 Au at 2.80 Å and 4 Ba (2 at 3.67 and 2 at 3.84 Å) [1 more Ba at 3.99 Å]", "Bi2": "4 Au (2 at 2.95, 1 at 2.96 and 1 at 2.98 Å), 4 Bi (2 at 3.45 and 2 at 3.47 Å) and 4 Ba (2 at 3.84, 1 at 3.90 and 1 at 3.91 Å) [distorted cuboctahedron]"}, "lowest_mixture_of_other_formulas": [{"formula": "BaAuBi", "space_group": "P6_3/mmc", "share_of_atoms": 0.6, "formation_energy_eV_per_atom": -0.918}, {"formula": "PdBi", "space_group": "P6_3/mmc", "share_of_atoms": 0.4, "formation_energy_eV_per_atom": -0.306, "structure_is_from": "the Materials Project"}], "energy_above_that_mixture_meV_per_atom": 39}, "notes_on_the_results": {"notes": ["No lower state came from starting with parallel or opposed spins."], "on_the_method": {"known_error": "On compounds with a large volume per atom in our tests, it missed measured formation enthalpies by 0.06 eV per atom and volumes by 1.7% on average. Its competing phases and elements may have used any of our builds. Put on one zero, their energies agreed within 0.13 meV per atom in nine of ten, but about one magnetic run in fifty ended in another state."}}, "run_times": {"relaxation_and_ground_state": ["The learned potential PET-MAD, first guess at the structure, which DFT may not use (10 atoms): 15 s on 4 vCPUs (AMD EPYC).", "r²SCAN+rVV10 single point, 3 runs (10 atoms): from 14 s (120 k-points, light settings) to 25 s (128 k-points, light settings) on 4 vCPUs (AMD EPYC), summing to 54 s.", "r²SCAN+rVV10 single point, 10 runs: from 7 s (10 atoms, 140 k-points, light settings) to 27 s (20 atoms, 64 k-points, spin-polarised, light settings) on 16 vCPUs (AMD EPYC), summing to 2.4 min.", "r²SCAN+rVV10 relaxation (10 atoms, 144 k-points, 5 steps): 10 s on 16 vCPUs (AMD EPYC).", "r²SCAN+rVV10 single point with band energies (10 atoms, 168 k-points, bands at 244 k-points): 17 s on 16 vCPUs (AMD EPYC).", "r²SCAN+rVV10 single point with density of states (10 atoms, 72 k-points, 576-point k-mesh for the density of states): 19 s on 16 vCPUs (AMD EPYC).", "r²SCAN+rVV10+SOC single point with density of states (10 atoms, 72 k-points, 576-point k-mesh for the density of states): 58 s on 16 vCPUs (Intel Xeon).", "Together these used 71 vCPU-minutes."]}}